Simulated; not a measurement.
{"formula": "Pd3CuZn2", "space_group": "Cmmm", "property": "optical response and colour of a metal", "method": {"name": "r²SCAN", "program": "dft", "known_error": "In our tests on 21 metals, its reflectance near 633 nm missed the measured one by 4 percentage points in the median, but by 19 to 28 in copper, TiN and AuAl₂, and in an earlier test by 38 in VN."}, "notes": ["The spectrum is that of independent particles, without local fields or spin–orbit coupling. The free electrons' damping isn't calculated, but taken as 0.1 eV. The transitions between bands are smeared by 0.1 eV, and their lifetimes, which would smooth peaks and dips, are left out.", "A reflectance is a flat surface's at normal incidence, and the colour is that of its mirror reflection in daylight. They and ε are means over polarisations. The film is free-standing and has that mean ε, and the sunlight is AM1.5G. The sphere is far smaller than the wavelength, and a value for a range is a mean over photon energy.", "The lowest plasmon is taken as the first energy at which ε₁ rises through zero with an ε₂ under 2, or under 5 if that zero is sharp."], "structure": {"cell": {"a": 4.28, "b": 12.834, "c": 5.957}, "sites": [["Pd", "4k", 0, 0, 0.2491], ["Pd", "8n", 0, 0.334, 0.25], ["Cu", "4i", 0, 0.1687, 0], ["Zn", "2b", 0.5, 0, 0], ["Zn", "2c", 0.5, 0, 0.5], ["Zn", "4j", 0, 0.167, 0.5]], "relaxed_in": "r²SCAN", "starting_structure": "a calculated one from the Alexandria database"}, "values": {"unscreened_plasma_energy_of_free_electrons_eV": 5.58, "least_unscreened_plasma_energy_over_polarisations_eV": 5.42, "polarisation_of_plasmon_and_onset": "none, as they are those of the mean ε", "lowest_plasmon_eV": null, "interband_onset_eV": null, "reflectance_percent": {"450 nm": 53, "550 nm": 57, "633 nm": 61, "650 nm": 62}, "permittivity_at_633_nm": {"ε1": -7.7, "ε2": 16}, "interband_ε2": {"0.5 eV": 37, "0.75 eV": 33, "1 eV": 28, "1.25 eV": 23, "1.5 eV": 20, "2 eV": 15, "3 eV": 9.6, "5 eV": 5.9}, "plasmonic_quality_−ε1/ε2_at_633_nm": 0.48, "colour_CIELAB": {"L*": 80, "a*": 2, "b*": 4, "C*": 5}, "sunlight_absorbed_by_an_opaque_piece_percent": 35, "daylight_through_a_10_nm_film_percent": 30, "width_of_hyperbolic_range_eV": 0.0, "absorption_of_a_small_sphere_in_water_um2_per_um3": {"400 to 700 nm": 21, "700 to 1350 nm": 5.4}, "mean_interband_ε2_from_800_to_2500_nm": 27}, "ground_state": {"method": "r²SCAN", "program": "dft", "energy_above_hull_meV_per_atom": 7, "magnetic_order": "none"}, "notes_on_the_results": {"notes": ["The free electrons' plasma energy is 5.58 eV (5.7 along a, 5.6 along b and 5.4 along c). The mean ε₁ first rises through zero at 4.52 eV, but with an ε₂ of 5.3 that is too damped to count as a plasmon. The mean ε has no plasmon up to 24 eV.", "The mean ε₂ of the transitions between bands is already over 1 at 0.3 eV, the lowest energy that is looked at, so no onset is given.", "At 633 nm, depending on the polarisation, it reflects 61% along a, 60% along b and 63% along c, a contrast of 2 points by the unrounded values.", "The absorption of a small sphere of it in water has no strong, clear peak between 0.5 and 5 eV, but rises to 60 μm² per μm³ by 5 eV. The sphere's plasmon needs ε₁ near −3.5 and a small ε₂.", "From 4.46 eV to 4.79 eV, ε₁ is negative for one polarisation and positive for another, and that is the widest of several such stretches. But to count as hyperbolic it has to be larger in size than ε₂ in both, and no such range is 0.05 eV wide. Within that stretch it comes nearest at 4.56 eV, where ε is 0.41 + 5.1i along a, 0.37 + 5.1i along b and −0.41 + 5.7i along c."]}, "run_times": {"this_property": ["r²SCAN single point with independent-particle optics (12 atoms, 420 k-points, 210-point k-mesh for the optics, 181 bands, k·p interpolation between the k-points): 4.2 min on 4 vCPUs (Intel Xeon)."]}}